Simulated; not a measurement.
{"title": "A matched pair for the selective deposition of Ru: Ru(EtCp)₂, with EtOH as the inhibitor, on oxidised Ru and on SiOCH", "precursor": "Ru(EtCp)₂ [bis(ethylcyclopentadienyl)ruthenium]", "inhibitor": "EtOH [ethanol]", "co-reactant": "H₂ [hydrogen]", "series": ["Selective deposition: Ru(EtCp)₂ [bis(ethylcyclopentadienyl)ruthenium], after EtOH [ethanol], on two surfaces. The first is each member in turn, and the second is methylated amorphous SiO₂ (a model of SiOCH), with 2.8 Si–CH₃ and 1.4 OH per nm²", "Selective deposition: Ru(EtCp)₂ [bis(ethylcyclopentadienyl)ruthenium], after each inhibitor, on two surfaces. The first is a disordered RuO₂ layer on Ru(0001), with 3.8 OH per nm² (a model of ruthenium's native oxide), and the second is methylated amorphous SiO₂ (a model of SiOCH), with 2.8 Si–CH₃ and 1.4 OH per nm²"], "method": "Plane-wave PAW DFT, on periodic slabs. Learned potentials quenched any glass and proposed the poses and paths, and r²SCAN+rVV10 refined the lowest, so it gives the structures, bond lengths and charges. The other functionals' energies are single points on those structures, with hybrids only where the slab has a gap. A lower pose or path may exist, and only a few sorts of first reaction were searched. On a layer those were up to three sorts at what is left of the surface, and one attack on the inhibitor.", "known_errors": "Such calculations failed our test of whether they predict a measured selectivity. A kinetic rule, which we fixed beforehand, turned their energies into a call of growth on one surface, on the other, or with no selectivity. It was right for 22 of 50 published cases (44%), where always saying “no selectivity” is right for 25. Of the 25 selective cases it got 6 and had 3 backwards, and it called 9 of the other 25 selective. Where all the functionals agreed it was right for 19 of 38. On 24 further cases it got 11, as does that same guess. This tests the slabs, the energies and that rule together, and says nothing of any one energy's accuracy. The simpler comparisons of rates that are given here weren't tested themselves, and neither they nor the methods' agreement should be read as a forecast of whether or where a film grows. Each surface is one small, ideal patch, which is taken to stay as it is. A rate is that of the most reactive site that was found, however scarce, so a face with few such sites can seem as reactive as one with many. Steps, grain boundaries, dirt, later reactions, the precursor's decomposition in the gas and the growth of nuclei are left out, so a ratio of first steps' rates isn't a film's selectivity. This method's transition states missed our check against measurements: r²SCAN+rVV10 put 18 of 19, mostly of small molecules on silicon and metals, lower against the gas than experiments do, and was off by 0.38 eV on average (76% of their mean size, or 3.7 decades in a rate at 250 °C), and rev-vdW-DF2 by 0.30 eV (59%). A second check judged r²SCAN+rVV10's mean errors by pass marks that we fixed beforehand. Its measurements are mostly of small molecules, and its desorptions mostly of weakly bound ones, near 200 K. The 55 free-energy barriers to desorption from metals were 22% off, mostly too high, which passes, but is no better than guessing one value for all (rev-vdW-DF2 was 30% off, mostly too low, and misses). Without Au and Ag r²SCAN+rVV10's error is 32%, which would miss. The 31 on bare oxides and graphite were 18% off, which passes (rev-vdW-DF2 was 29% off, and misses). The 20 prefactors of desorption were 1.5 decades off, mostly too high, which only just passes, but is no better than guessing one value for all. The 16 free-energy barriers to a first reaction on metals were 26% off, mostly too low, which misses (rev-vdW-DF2 was 26% off, mostly too low, and misses). The 14 free-energy barriers to a layer's decomposition on metals were 51% off, mostly too high, which misses, and is no better than guessing one value for all (rev-vdW-DF2 was 50% off, and misses). The worst was four times too high, in a perfect layer that left its fragments no free site, and 3 more layers gave no value. The 10 chances that a precursor reacts at a collision were 4.2 decades off, too high in 8, which misses, and is no better than guessing one value for all (rev-vdW-DF2 was 4.0 decades off, too high in 8, and misses). About half of those references are our estimates from the dose that saturates a face, whereas the calculation is for its best site. The 12 chances that H₂ or CH₄ reacts at a collision with a metal were 1.6 decades off, too high in 12, which passes (rev-vdW-DF2 was 1.0 decades off, too high in 10, and passes). The 43 full layers' densities were 27% off, which misses. On metals the outcome was right for 42 of 43 molecules that react on heating, and 18 of 27 that leave whole, which misses. Another 5 of its slowest cases hadn't ended. No rate was checked for a precursor of Mo, Ru or Hf, on a native oxide, or for any precursor on a layer. The SiOCH slab may not be in its lowest form. ", "definitions": "Energies are electronic ones, in eV, with no zero-point term. A binding energy, a top and a reaction energy count from the surface and the molecule apart, and are negative where they lie lower. A reaction's top is its highest saddle, or what stands in for one, and its products may lie higher still. Its barrier is that top above the whole molecule's bound state, as it's given. No barrier was searched between that state and the gas or a path's start, so the desorption barrier is taken as the binding's size. A reaction's values are those of the site where its path was followed, and its product may lie lower at another. A table of the fastest reaction's rates takes each method's own fastest at each temperature. But on a layer each reaction's way in from the gas was followed too, and gives the top where it's the harder step. A layer's loss counts from the intact layer, with any co-reactant apart. It's that of one of the better-held molecules, so a weaker one may go sooner, and the last ones later. A method that has no value for it is given r²SCAN+rVV10's in the fates. Those and the uptakes are a freshly dosed layer's, before any co-reactant. A star marks what is bound to the surface, and ·H a molecule or ligand that has taken up a hydrogen.", "rates": {"about": "Rates are by transition-state theory, from each named method's energies on r²SCAN+rVV10's structures, with a value for each temperature. The spread is the range of the methods' logarithms. rev-vdW-DF2 and optB88-vdW are close kin, so their agreement shows little. Gases are ideal, with their translation, rigid rotation, symmetry number and spin. Calculated vibrations are r²SCAN+rVV10's harmonic ones, of the whole molecule and of the surface's light atoms that it engages. A small imaginary one counts as real, and any under 50 cm⁻¹ is raised to that. Estimated vibrations come from a rule of ours, which turns a gas's rigid motions into soft vibrations and is fitted to calculated ones, so their prefactors are only typical ones. On 919 calculated states, most of them outside that fit, it misses the free energy's thermal part by 12% on average (about 13-fold in a rate at 280 °C), and by far more with bulky ligands, so it's shifted to match a like calculated state where there is one. For a bulky precursor that is bonded or reacting on an insulator's layer, that shift instead comes from fits of ours to how tightly its structure is held, made on about 4,000 calculated states. With each face left out in turn, they miss those states' thermal part by 5% on average (about threefold in a rate at 250 °C). They're less sure in the most crowded states, and at a top that is no saddle. On a conductor's layer the same fits are used, and are less sure, since they were made on insulators. They're corrected there by half of their mean miss on the clean face, for that precursor or else for others. Every site is taken to cover 0.2 nm², to match the calculated one, to ignore its neighbours and to trap each molecule that strikes it while it's empty. Desorption follows from that by detailed balance. “At once” marks a constant over kT/h, about 10¹³ s⁻¹, where this theory fails and no spread is given. A reaction's rate is how fast an unreacted site is converted for good, if that were its only reaction. A product can fall back until its by-product leaves, or until a further step uses it up, which is assumed to take a second. Only the time that a site spends unreacted is counted, so a rate can exceed that step's. A layer's group that leaves as a molecule counts as lost only once it's in the gas. The rate includes the wait for a molecule, so it can't exceed the collisions, and methods that all reach that limit may still differ on the barrier. Tunnelling, other conformers and a weakly bound molecule's free gliding are left out, so the spread isn't the whole error. These are single steps on an ideal face, and not rates of growth.", "celsius": [150, 250, 350], "pressures_Pa": {"precursor": 10, "inhibitor": 100, "co-reactant": 100}}, "surfaces": {"oxidised Ru": {"is": "a disordered RuO₂ layer on Ru(0001), with 3.8 OH per nm² (a model of ruthenium's native oxide)", "note": "This is one patch of 1.6 nm², whose sites differ from each other and from other patches', and it has many forms of much the same energy. Its thickness and oxygen content were set, and not calculated. In r²SCAN+rVV10 some of its Ru have weak moments, which weren't checked against a measurement.", "work_function_eV": {"r²SCAN+rVV10": 5.54}}, "SiOCH": {"is": "methylated amorphous SiO₂ (a model of SiOCH), with 2.8 Si–CH₃ and 1.4 OH per nm²", "note": "This is one patch of 1.5 nm² of one glass, whose sites differ from each other and from other patches'. It has strained small rings, and hollows about 5 Å deep. Its methyls are all on top, where a real low-k film also has them inside, and often pores.", "slab's_band_edges_from_the_vacuum_eV": {"r²SCAN+rVV10": {"highest_filled": -7.73, "lowest_empty": -1.43}, "HSE06-D3(BJ)": {"highest_filled": -8.57, "lowest_empty": -1.24}}}}, "precursor_on_the_clean_surfaces": {"SiOCH": {"cell": "1.45 nm², 109 atoms before the gas, 1×1 k-points and 540 eV", "whole_molecule": {"shortest_distances_Å": {"its C to the face's H": 2.1}, "bader_charge_of_the_bound_molecule_e": 0.03, "binding_energy_eV": {"r²SCAN+rVV10": -0.84, "rev-vdW-DF2": -0.77, "optB88-vdW": -1.1, "HSE06-D3(BJ)": -0.97, "ωB97M-V": -0.9, "spread": "0.33 eV (39%)"}, "vibrations": "calculated", "desorption": {"log10_prefactor_per_second_at_250_C": 17.3, "log10_rate_constant_per_second": {"r²SCAN+rVV10": [8.6, 10.3, 11.4], "rev-vdW-DF2": [9.3, 10.9, 11.9], "optB88-vdW": [5.5, 7.8, 9.3], "HSE06-D3(BJ)": [7.0, 9.0, 10.3], "ωB97M-V": [7.8, 9.6, 10.8], "spread": [3.8, 2.6]}}}, "fastest_reaction_by_r²SCAN+rVV10_at_250_C": {"equation": "O–H* + Ru(EtCp)₂ → O–Ru(EtCp)* + EtCpH", "doubts": ["Some of these results are doubtful; see the notes after them."], "sort": "exchange of its EtCp with the face's O–H", "lengths_at_its_top_Å": {"O–H, parting": 1.24, "H–C, forming": 1.35, "Ru–O, forming": 2.17}, "desorption_barrier_of_the_by_product_eV": {"r²SCAN+rVV10": 1.73, "rev-vdW-DF2": 1.62, "optB88-vdW": 1.71, "HSE06-D3(BJ)": 1.57, "ωB97M-V": 1.57, "spread": "0.16 eV (9%)"}, "vibrations": "calculated", "log10_prefactor_per_second_at_250_C": 12.2, "notes_on_the_results": {"doubts": ["A stretch of its way has no located saddle, and a higher one may lie there."]}}}}, "inhibitor_on_the_clean_surfaces": {"oxidised Ru": {"whole_molecule": {"shortest_distances_Å": {"its O to the face's Ru": 2.12, "its H to the face's O": 1.55}, "its_most_stretched_bond": "O–H, by 5%", "bader_charge_of_the_bound_molecule_e": 0.15, "binding_energy_eV": {"r²SCAN+rVV10": -1.56, "rev-vdW-DF2": -1.28, "optB88-vdW": -1.4, "spread": "0.28 eV (18%)"}, "vibrations": "calculated", "desorption": {"log10_prefactor_per_second_at_250_C": 17.6, "log10_rate_constant_per_second": {"r²SCAN+rVV10": [0.1, 3.4, 5.7], "rev-vdW-DF2": [3.3, 6.1, 7.9], "optB88-vdW": [1.9, 4.9, 6.9], "spread": [3.2, 2.7, 2.2]}}}, "fastest_reaction_by_r²SCAN+rVV10_at_250_C": {"equation": "OH* + EtOH → OEt* + H₂O", "doubts": ["Some of these results are doubtful; see the notes after them."], "sort": "condensation of its O–H with the face's O–H group", "lengths_at_its_top_Å": {"O–H, parting": 0.99, "H–O, forming": 1.67, "Ru–O, forming": 3.11}, "desorption_barrier_of_the_by_product_eV": {"r²SCAN+rVV10": 1.73, "rev-vdW-DF2": 1.53, "optB88-vdW": 1.56, "spread": "0.20 eV (12%)"}, "vibrations": "calculated", "log10_prefactor_per_second_at_250_C": 12.8, "notes_on_the_results": {"doubts": ["Another proposed path, which might be lower, came to nothing in DFT."]}}, "other_reactions": [{"equation": "EtOH → OEt* + H*, by O–H scission", "doubts": ["Some of these results are doubtful; see the notes after them."], "notes_on_the_results": {"doubts": ["At 250 °C its product mostly falls back.", "Its product is only a shoulder just past the saddle, and no settled form of it was found."]}}, {"equation": "EtOH → C₂H₅O* + H*, by C–H scission", "doubts": ["Some of these results are doubtful; see the notes after them."], "notes_on_the_results": {"doubts": ["At 250 °C its product mostly falls back.", "Its reaction energy is that of a lower form of the product, to which no way was calculated."]}}]}, "SiOCH": {"cell": "1.45 nm², 109 atoms before the gas, 1×1 k-points and 540 eV", "whole_molecule": {"shortest_distances_Å": {"its O to the face's H": 1.7, "its H to the face's O": 2.17}, "bader_charge_of_the_bound_molecule_e": 0.03, "binding_energy_eV": {"r²SCAN+rVV10": -0.77, "rev-vdW-DF2": -0.73, "optB88-vdW": -0.86, "HSE06-D3(BJ)": -0.78, "ωB97M-V": -0.77, "spread": "0.13 eV (17%)"}, "vibrations": "calculated", "desorption": {"log10_prefactor_per_second_at_250_C": 16.5, "log10_rate_constant_per_second": {"r²SCAN+rVV10": [8.6, 10.2, 11.2], "rev-vdW-DF2": [9.2, 10.6, 11.5], "optB88-vdW": [7.6, 9.3, 10.4], "HSE06-D3(BJ)": [8.6, 10.1, 11.1], "ωB97M-V": [8.6, 10.2, 11.2], "spread": [1.6, 1.3, 1.1]}}}, "fastest_reaction_by_r²SCAN+rVV10_at_250_C": {"equation": "OH* + EtOH → OEt* + H₂O", "sort": "condensation of its O–H with the face's O–H group", "lengths_at_its_top_Å": {"O–H, parting": 1.13, "Si–O, parting": 1.86, "H–O, forming": 1.32, "Si–O, forming": 1.79}, "desorption_barrier_of_the_by_product_eV": {"r²SCAN+rVV10": 0.34, "rev-vdW-DF2": 0.3, "optB88-vdW": 0.35, "HSE06-D3(BJ)": 0.31, "ωB97M-V": 0.31, "spread": "0.05 eV (15%)"}, "vibrations": "calculated and estimated", "log10_prefactor_per_second_at_250_C": 11.6}, "other_reactions": [{"equation": "EtOH → OEt* + H*, by O–H scission, opening one of the face's Si–O bonds", "notes_on_the_results": {"doubts": ["At 250 °C its product mostly falls back."]}}]}}, "inhibitor_layers": {"oxidised Ru": {"form": "a layer of C₂H₅O from EtOH, held by O–Ru bonds, in place of some of the face's OH (EtOH + OH* → C₂H₅O* + H₂O)", "doubts": ["Some of these results are doubtful; see the notes after them."], "molecules_in_the_cell": 6, "molecules_per_nm2": 3.8, "height_Å": 2.5, "bonds_to_the_face": {"O–Ru": {"for_each_molecule": 2.0, "mean_Å": 2.09}}, "share_of_the_face_hidden_from_above": 0.67, "widest_opening_from_above_Å": 3.5, "widest_opening_with_one_missing_Å": 4.1, "energy_of_adding_the_first_eV": {"r²SCAN+rVV10": -0.41, "rev-vdW-DF2": -0.36, "optB88-vdW": -0.44, "spread": "0.08 eV (20%)"}, "loss_by_heat": {"equation": "C₂H₅O* → C₂H₄O + H*", "reaction_energy_with_the_by_product_in_the_gas_eV": {"r²SCAN+rVV10": 0.83, "rev-vdW-DF2": 0.8, "optB88-vdW": 0.87, "spread": "0.07 eV (8%)"}, "vibrations": "calculated", "log10_rate_per_molecule_per_second": {"r²SCAN+rVV10": [0.4, 2.9, 4.5], "rev-vdW-DF2": [0.6, 3.0, 4.6], "optB88-vdW": [0.0, 2.5, 4.2], "spread": [0.6, 0.5, 0.4]}}, "loss_by_H₂": {"equation": "C₂H₅O* + H₂ → EtOH + H*", "doubts": ["An estimate of a top's vibrations is raised by 0.07 eV at 500 K, which is the median excess of the calculated ones in like losses.", "Some of these results are doubtful; see the notes after them."], "reaction_energy_with_the_by_product_in_the_gas_eV": {"r²SCAN+rVV10": 0.3, "rev-vdW-DF2": 0.26, "optB88-vdW": 0.36, "spread": "0.10 eV (33%)"}, "vibrations": "calculated and estimated", "log10_rate_per_molecule_per_second": {"r²SCAN+rVV10": [-3.9, -2.3, -1.3], "rev-vdW-DF2": [-4.1, -2.5, -1.4], "optB88-vdW": [-3.3, -1.8, -0.8], "spread": [0.8, 0.7, 0.6]}, "notes_on_the_results": {"doubts": ["Its top has no imaginary vibration among the atoms that were moved, so it's very flat, or needs more of the face to move.", "Its saddle is very loose, or another motion's."]}}, "notes_on_the_results": {"doubts": ["Its first molecule's energy is -0.41 eV in r²SCAN+rVV10, where the separate calculation of its reactions on the clean face gave +0.47, at another site or in another pose or cell.", "The program warned of the cell with 5 molecules (changed order).", "The program warned of the cell with 6 molecules (changed order)."]}}, "SiOCH": {"height_Å": 2.4, "bonds_to_the_face": {"O–Si": {"for_each_molecule": 1.0, "mean_Å": 1.63}}, "hydrogen_bonds": {"the face's O–H to its O": {"for_each_molecule": 0.4, "mean_Å": 1.77}}, "share_of_the_face_hidden_from_above": 0.6, "widest_opening_from_above_Å": 4.0, "widest_opening_with_one_missing_Å": 4.1, "face's_protons_left_in_the_cell": {"O–H": 7}, "energy_of_adding_the_first_eV": {"r²SCAN+rVV10": -1.29, "rev-vdW-DF2": -1.25, "optB88-vdW": -1.39, "HSE06-D3(BJ)": -1.29, "ωB97M-V": -1.29, "spread": "0.14 eV (11%)"}, "notes_on_the_results": {"doubts": ["By r²SCAN+rVV10 this form wouldn't be taken up in 100 s at 100 Pa and then stay for a second, between 100 and 300 °C, so the layer may not form."]}}}, "precursor_on_a_full_layer": {"oxidised Ru": {"note": "These take the layer as given, though r²SCAN+rVV10 doesn't show it to stay at 150 or 250 or 350 °C.", "not_searched": ["The layer leaves no site for exchange of its EtCp with the face's O–H.", "The clean face's reaction Ru(EtCp)₂ → Ru(EtCp)* + EtCp* wasn't searched here."], "whole_molecule": {"shortest_distances_Å": {"its H to the face's O": 2.31}, "height_of_its_Ru_above_the_undisturbed_layer's_highest_heavy_atom_Å": 0.9, "bader_charge_of_the_bound_molecule_e": 0.11, "binding_energy_eV": {"r²SCAN+rVV10": -0.96, "rev-vdW-DF2": -0.82, "optB88-vdW": -1.16, "spread": "0.34 eV (35%)"}, "vibrations": "estimated", "desorption": {"log10_prefactor_per_second_at_250_C": 18.2, "log10_rate_constant_per_second": {"r²SCAN+rVV10": [8.2, 10.1, 11.4], "rev-vdW-DF2": [9.7, 11.4, 12.5], "optB88-vdW": [5.8, 8.2, 9.8], "spread": [3.9, 3.2, 2.7]}}}, "fastest_reaction_by_r²SCAN+rVV10_at_250_C": {"equation": "Ru(EtCp)₂ → C₁₄H₁₇Ru* + H*, by C–H scission", "doubts": ["Some of these results are doubtful; see the notes after them."], "sort": "scission of one of its C–H bonds", "lengths_at_its_top_Å": {"C–H, parting": 1.46, "H–O, forming": 1.22}, "reaction_energy_eV": {"r²SCAN+rVV10": 0.25, "rev-vdW-DF2": 0.84, "optB88-vdW": 0.53, "spread": "0.59 eV (236%)"}, "vibrations": "estimated", "log10_prefactor_per_second_at_250_C": 12.5, "notes_on_the_results": {"doubts": ["By r²SCAN+rVV10 at 250 °C its product mostly falls back, so its rate rests on the assumed further step, and would be higher if that is quicker.", "Other bonds changed too, or an inhibitor was pushed up, and the energies include that."]}}, "other_reactions": [{"equation": "[C₂H₅O]* + Ru(EtCp)₂ → EtCp* + [C₂H₅O]Ru(EtCp), where the inhibitor's group is in square brackets", "doubts": ["Some of these results are doubtful; see the notes after them."], "notes_on_the_results": {"doubts": ["It rises to its products, with no saddle.", "Its product has a C₇H₉ with no bond to the face or the layer. Whether that would stay wasn't calculated.", "In the learned potential its products didn't keep the equation's bonds while they lay together on the surface, so only their energy apart is given."]}}]}, "SiOCH": "It wasn't calculated, since this layer isn't shown to stay at any of these temperatures, by any of the methods."}, "precursor_on_a_layer_with_one_molecule_missing": {"oxidised Ru": {"note": "These take the layer as given, though r²SCAN+rVV10 doesn't show it to stay at 150 or 250 or 350 °C.", "not_searched": ["The clean face's reaction Ru(EtCp)₂ → Ru(EtCp)* + EtCp* wasn't searched here."], "whole_molecule": {"shortest_distances_Å": {"its H to the face's O": 2.22}, "height_of_its_Ru_above_the_undisturbed_layer's_highest_heavy_atom_Å": 0.5, "bader_charge_of_the_bound_molecule_e": 0.18, "binding_energy_eV": {"r²SCAN+rVV10": -1.12, "rev-vdW-DF2": -0.97, "optB88-vdW": -1.34, "spread": "0.37 eV (33%)"}, "vibrations": "estimated", "desorption": {"log10_prefactor_per_second_at_250_C": 18.2, "log10_rate_constant_per_second": {"r²SCAN+rVV10": [6.2, 8.5, 10.1], "rev-vdW-DF2": [8.0, 10.0, 11.3], "optB88-vdW": [3.6, 6.4, 8.3], "spread": [4.4, 3.6, 3.0]}}}, "other_reactions": [{"equation": "O–H* + Ru(EtCp)₂ → O–Ru(EtCp)* + EtCpH", "r²SCAN+rVV10": {"reaction_energy_with_the_by_product_in_the_gas_eV": 0.85}}]}, "SiOCH": "It wasn't calculated, since this layer isn't shown to stay at any of these temperatures, by any of the methods."}, "comparison": {"about": "These are calculated steps on ideal slabs, and no forecast of whether or where a film grows, even where the methods agree. A rule that we built on such steps called 22 of 50 published cases of selective deposition rightly (44%), where always saying “no selectivity” gets 25. What follows comes from the same states as the rates above. The precursor's uptake is how often an empty site gains it for at least a second. Where the bound molecule stays that long, every collision is assumed to count, less any that a calculated saddle before that state turns back. Otherwise it's the collisions times the chance of its likeliest reaction that leaves its central atom there. It has a range where a product can fall back or carry that atom off, or where the whole molecule, if it ignored its neighbours, would fill most sites but leaves within a second, as the further step that uses that state up takes a second or no time. Where r²SCAN+rVV10 has a by-product leave within that second, its calculated exit is the further step, and gives no range. By our own criterion the inhibitor stays where a lone molecule takes the layer's form within 100 s at 100 Pa, and then can't return to the gas within a second. A form that loses an H to a metal, or an acidic one to a bare metallic nitride's N or a metal's adsorbed O (whose hop to the metal is assumed), stays instead unless it's over 0.2 eV uphill in free energy, with that H adsorbed or gone as H₂ at 0.1 Pa, and always where we lack the H's energy. The layer is then taken to be complete, unless heat removes one of its molecules, or takes one over the top of a scission on a metal (other than a β hydrogen's), within a second, which may only thin it, and the precursor then has no rate. Nor has it where a form that wouldn't last crosses such a top, or loses one of two fragments other than H, sooner than it returns to the gas. Otherwise, where no form stays the surface is taken to be clean, though a few molecules may still break there, and where only another form does, whose layer wasn't calculated, the precursor has no rate. A layer is full by our own cut-off on what a further molecule gains, and a missing molecule's site is as it was before the inhibitor came. Further bonds, cross-links and reactions of a molecule's leftover ligands are left out, and only a few sorts of loss were searched. A form that has given off a by-product is assumed not to return, though on a hydroxylated oxide it might, by taking a neighbouring OH's proton.", "the_inhibitor's_fate": {"oxidised Ru": {"r²SCAN+rVV10": ["has no known fate (its layer's energies and a lone molecule's disagree)", "thins or decomposes", "thins or decomposes"], "rev-vdW-DF2": ["has no known fate (its layer's energies and a lone molecule's disagree)", "thins or decomposes", "thins or decomposes"], "optB88-vdW": ["has no known fate (its layer's energies and a lone molecule's disagree)", "thins or decomposes", "thins or decomposes"]}, "SiOCH": {"r²SCAN+rVV10": ["has no known fate (its layer's energies and a lone molecule's disagree)", "has no known fate (its layer's energies and a lone molecule's disagree)", "doesn't stay"], "rev-vdW-DF2": ["doesn't stay by the paths that were found", "has no known fate (its layer's energies and a lone molecule's disagree)", "doesn't stay"], "optB88-vdW": ["has no known fate (its layer's energies and a lone molecule's disagree)", "has no known fate (its layer's energies and a lone molecule's disagree)", "doesn't stay"], "HSE06-D3(BJ)": ["has no known fate (its layer's energies and a lone molecule's disagree)", "has no known fate (its layer's energies and a lone molecule's disagree)", "doesn't stay"], "ωB97M-V": ["has no known fate (its layer's energies and a lone molecule's disagree)", "has no known fate (its layer's energies and a lone molecule's disagree)", "doesn't stay"]}}, "log10_of_the_precursor's_uptake_on_oxidised Ru_over_that_on_SiOCH": {"without the inhibitor": {"r²SCAN+rVV10": ["18.7 to 22.7", 17.6, "12.0 to 14.4"], "rev-vdW-DF2": ["16.8 to 19.8", "13.3 to 15.1", "8.3 to 12.0"], "optB88-vdW": ["14.4 to 18.1", 13.7, "8.6 to 11.9"], "spread": [4.6, 4.3]}}, "at_250_C": {"the inhibitor": "By r²SCAN+rVV10, on oxidised Ru the inhibitor thins or decomposes, and on SiOCH it has no known fate (its layer's energies and a lone molecule's disagree). On oxidised Ru heat removes a better-held molecule of the layer in about 10^-3 s (C₂H₅O* → C₂H₄O + H*, +0.8 eV). What that leaves can differ from the calculated gap. On oxidised Ru H₂ removes a better-held molecule of the layer in very roughly 10^2 s (C₂H₅O* + H₂ → EtOH + H*, +0.3 eV). What that leaves can differ from the calculated gap. On SiOCH the inhibitor would react in about 10^4.2 s, so a longer dose or a slightly lower barrier would leave some of it. ", "without the inhibitor": "By r²SCAN+rVV10, on oxidised Ru the precursor is taken up by reacting (Ru(EtCp)₂ → C₁₄H₁₇Ru* + H*, by C–H scission), at very roughly 10^3 s⁻¹. On oxidised Ru the top is approximate, so the rate is rough. On SiOCH the precursor is taken up by reacting (O–H* + Ru(EtCp)₂ → O–Ru(EtCp)* + EtCpH), at under 10^-10 s⁻¹. On SiOCH part of that reaction's way has no calculated top, so the rate may be too high. Its calculated uptake is at least tenfold faster on oxidised Ru by all 3 methods."}}, "run_times": {"about": "Measured hours of all the calculations that this pair draws on, most of which other records share. A card is a GPU.", "programs": ["dft", "dft", "PET-MAD-S 1.6.0", "PET-OMat-S 1.0.0", "dft-python", "simple-dftd3 1.7"], "r²SCAN+rVV10": {"core_hours": 6262.13, "card_hours": 7.14}, "rev-vdW-DF2": {"core_hours": 269.63}, "optB88-vdW": {"core_hours": 293.62}, "HSE06-D3(BJ)": {"core_hours": 0.23, "card_hours": 0.09}, "ωB97M-V": {"core_hours": 0.48, "card_hours": 0.19}, "searches, and other runs": {"core_hours": 1787.23, "card_hours": 0.28}}}